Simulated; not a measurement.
{"formula": "Sb2Se3", "space_group": "Pnma", "property": "a dopant's or impurity's charge states, levels and formation energy", "of": {"defect": "interstitial Cu"}, "series": ["Guests between the atoms in Sb2Se3 (Pnma)", "Cu between the atoms in different crystals"], "results": {"r²SCAN+rVV10": {"method": {"name": "r²SCAN+rVV10 supercell at one k-point, searched from several starting structures in PBEsol, corrected for its size, and set against HSE06's band edges, with the energies of the states that are stable or nearly so from a larger supercell of 120 atoms at four k-points", "program": "VASP 6.6.1 for the supercells and the alignment of the band edges, and our DFT code for the host's permittivities, gap in HSE06 and competing phases, with our own scripts for the search, the relaxations and the size correction", "known_error": "As it's run here, against 10 measured levels of interstitials (all in Si or Ge), this method was 0.08 eV off on average, or 7% of the gap (18% at worst), where guessing mid-gap is 27% off. Any that it didn't find in the gap (2) count as at its edge. That passed our mark. The tests of the method as it's run here weren't blind: the calculation, and our rules for which values count, were refined after results on those cases had been seen, though nothing was fitted to them. Formation energies were checked only for 8 interstitial 3d metals in Si, and were 0.43 eV (16%) from measured ones on average, and mostly too low.", "formation_energies": "They are VASP's, all shifted by under 0.01 eV, which is our DFT code's difference from it on single points at a charge of +1, each with its own elements. That is because VASP's PAW files here are lighter."}, "values": {"host_band_gap_in_HSE06_eV": 1.41, "stable_charges": [3, 1, -1], "transition_levels": [{"charges": "+3/+1", "above_valence_band_eV": 0.08, "below_conduction_band_eV": 1.33}, {"charges": "+1/-1", "above_valence_band_eV": 1.14, "below_conduction_band_eV": 0.27}], "formation_energy_with_fermi_level_at_valence_band_top_eV": {"+3": -0.67, "+2": -0.3, "+1": -0.5, "-1": 1.78}, "formation_energy_with_fermi_level_in_mid_gap_eV": 0.2, "growth_for_these_energies": {"favours_the_defect": "most", "chemical_potentials_from_elements_at_0_K_eV": {"Cu": -0.02}, "in_equilibrium_with": ["elemental Sb", "solid CuSbSe₂ from the Materials Project"]}}, "bader_charges": {"method": "Bader's partition of r²SCAN+rVV10's density in our DFT code, on VASP's structures and spins, in units of e. They are usually much smaller than formal charges.", "by_the_cell's_charge": {"+3": {"guest": 0.45, "nearest_neighbours": [{"element": "Se", "count": 4, "mean_charge": -0.59, "in_the_perfect_crystal": -0.66}]}, "+1": {"guest": 0.36, "nearest_neighbours": [{"element": "Sb", "count": 1, "mean_charge": 0.96, "in_the_perfect_crystal": 1.01}, {"element": "Se", "count": 3, "mean_charge": -0.67, "in_the_perfect_crystal": -0.68}]}, "−1": {"guest": 0.29, "nearest_neighbours": [{"element": "Sb", "count": 1, "mean_charge": 0.48, "in_the_perfect_crystal": 1.01}, {"element": "Se", "count": 3, "mean_charge": -0.68, "in_the_perfect_crystal": -0.67}]}}}, "second_code": {"method": "Our DFT code repeated the stable states in r²SCAN+rVV10 as single points on VASP's structures and spins, with its own PAW files and its own energies of the elements. It then searched each for a lower electronic state, with the spin free and the atoms held. The structures, the band edges, any change in a larger supercell and any hydrogen-like estimate are taken from the first calculation, so those aren't checked.", "levels_above_valence_band": {"(+3/+1)": {"VASP_eV": 0.08, "dft_eV": 0.09, "difference_as_percent_of_the_gap": 0.4}, "(+1/−1)": {"VASP_eV": 1.14, "dft_eV": 1.16, "difference_as_percent_of_the_gap": 1.3}}, "formation_energy_from_the_elements_in_mid_gap": {"VASP_eV": 0.18, "dft_eV": 0.18, "difference_as_percent": -1.6}, "search_by_charge": {"+3": "It found no state more than 0.05 eV lower.", "+1": "It found no state more than 0.05 eV lower.", "−1": "It found no state more than 0.05 eV lower."}}}, "HSE06": {"method": {"name": "HSE06 supercell at one k-point, with the atoms relaxed from where r²SCAN+rVV10 left them after a search in PBEsol, and corrected for its size, with r²SCAN+rVV10's changes of energy in a larger supercell of 120 atoms at four k-points", "program": "Our DFT code, after the semilocal runs in VASP 6.6.1, with our own scripts for the search, the relaxations and the size correction", "known_error": "As it's run here, against 9 measured levels of interstitials (all in Si or Ge), this method was 0.13 eV off on average, or 12% of the gap (28% at worst), where guessing mid-gap is 26% off. Any that it didn't find in the gap (2) count as at its edge. That missed our pass mark, since it lacked over a fifth of the levels. It gave no value for 1 more. The tests of the method as it's run here weren't blind: the calculation, and our rules for which values count, were refined after results on those cases had been seen, though nothing was fitted to them."}, "values": {"host_band_gap_eV": 1.44, "stable_charges": [3, 1, -1], "transition_levels": [{"charges": "+3/+1", "above_valence_band_eV": 0.13, "below_conduction_band_eV": 1.31}, {"charges": "+1/-1", "above_valence_band_eV": 1.2, "below_conduction_band_eV": 0.24}]}}, "DD-RSH-CAM": {"method": {"name": "DD-RSH-CAM supercell at one k-point, with the atoms relaxed from where r²SCAN+rVV10 left them after a search in PBEsol, and corrected for its size, with r²SCAN+rVV10's changes of energy in a larger supercell of 120 atoms at four k-points", "program": "Our DFT code, after the semilocal runs in VASP 6.6.1, with our own scripts for the search, the relaxations and the size correction", "known_error": "As it's run here, against 9 measured levels of interstitials (all in Si or Ge), this method was 0.23 eV off on average, or 20% of the gap (54% at worst), and mostly too high, where guessing mid-gap is 26% off. Any that it didn't find in the gap (2) count as at its edge. That missed our pass mark, since it lacked over a fifth of the levels. It gave no value for 1 more. The tests of the method as it's run here weren't blind: the calculation, and our rules for which values count, were refined after results on those cases had been seen, though nothing was fitted to them."}, "values": {"host_band_gap_eV": 1.37, "stable_charges": null, "transition_levels": [{"charges": "+3/+1", "above_valence_band_eV": null, "below_conduction_band_eV": null}, {"charges": "+1/-1", "above_valence_band_eV": null, "below_conduction_band_eV": null}]}}}, "agreement": "The functionals r²SCAN+rVV10 and HSE06 agree that this defect can turn positive (a donor level) or negative (an acceptor level), and that it is stable at a charge of +3, +1 and −1. A level counts here however deep it is, and needn't dope the crystal. The defect has no settled list of charges in DD-RSH-CAM. Of the levels that can be compared, (+3/+1) differs most: r²SCAN+rVV10 and HSE06 put it 6% and 9% of the way up their gaps, and differ by 3% of the gap. Levels that aren't settled in DD-RSH-CAM are left out of this comparison, and may differ more. These results aren't independent: the hybrids start from r²SCAN+rVV10's structures and spins, or from each other's, and try no other charge, and r²SCAN+rVV10 takes HSE06's band edges.", "formation_energy_from_the_elements_in_mid_gap": {"about": "The guest comes from its element at 0 K, and any atom that it replaces returns to its own, so no compound limits their chemical potentials. The Fermi level is in the middle of HSE06's gap, and each method has its own lowest charge there. The elements have r²SCAN's structures and magnetic orders in each method, but for weak moments and moves worth under 0.05 eV, and any change that r²SCAN found in a larger supercell is added in each. Unless it's noted otherwise, the r²SCAN and rev-vdW-DF2 values are VASP's, shifted by our DFT code's difference from it on single points in r²SCAN. The HSE06 value comes from the same code and supercells as its levels, with no dispersion forces. The rev-vdW-DF2 value comes from single points in VASP on r²SCAN's structures and spins, at each charge within 0.5 eV of the lowest in r²SCAN. HSE06's and rev-vdW-DF2's formation energies haven't been checked against measurements.", "r²SCAN+rVV10": {"program": "VASP, shifted towards our DFT code", "charge": 1, "energy_eV": 0.18}, "HSE06": {"program": "our DFT code", "charge": 1, "energy_eV": 0.02, "by_charge_with_fermi_level_at_valence_band_top_eV": {"+3": -0.96, "+1": -0.7, "−1": 1.71}}, "rev-vdW-DF2": {"program": "VASP, shifted towards our DFT code", "charge": 1, "energy_eV": 0.18}, "agreement": {"on_the_sign": "too near zero to tell", "spread_eV": 0.16, "spread_as_percent_of_the_mean_size": 126}}, "explaining_quantities": {"about": "These are for the first supercell, and the charges that came out stable, except those whose energy is only an estimate. Each functional relaxes from the last one's structure, and stops once it's predicted to gain under 8 meV more (16 in r²SCAN, after its first step), so distances may be a few hundredths of an Å off its own minimum, or still the last one's. One k-point can split bonds that should be equal, by as much as 6% for a soft centre in a narrow gap, and so a splitting of that size doesn't show a real distortion. A guest's move off its site may be false too. Orbitals are Kohn–Sham ones at the supercell's one k-point, which misses the band edges, and count from that functional's own valence-band top with no correction for the cell's charge, so they aren't transition levels. The nearest atoms needn't all be bonded.", "host_band_edges_on_r²SCAN+rVV10's_structure_with_the_mean_potentials_aligned": {"r²SCAN+rVV10": {"valence_band_top_eV": 0.0, "conduction_band_bottom_eV": 1.09}, "HSE06": {"valence_band_top_eV": -0.21, "conduction_band_bottom_eV": 1.21}}, "host_static_permittivity_in_r²SCAN_principal_values": [12.8, 101.4, 108.6], "r²SCAN+rVV10": {"moments_and_shares": "within VASP's atomic spheres", "by_charge": {"+3": {"nearest_atoms_Å": {"Se": [2.32, 2.35, 2.47, 2.53]}, "largest_move_of_a_host_atom_Å": 0.72, "the_cell's_moment_μB": 0, "highest_filled_orbital": {"eV": -0.09, "percent_on_the_guest": 4}, "lowest_empty_orbital": {"eV": 0.85, "percent_on_the_guest": 8}}, "+1": {"nearest_atoms_Å": {"Se": [2.36, 2.37, 2.39], "Sb": [2.67, 2.92]}, "largest_move_of_a_host_atom_Å": 0.26, "the_cell's_moment_μB": 0, "highest_filled_orbital": {"eV": -0.07, "percent_on_the_guest": 7}, "lowest_empty_orbital": {"eV": 1.28, "percent_on_the_guest": 4}}, "-1": {"nearest_atoms_Å": {"Se": [2.3, 2.32, 2.73], "Sb": [2.49]}, "largest_move_of_a_host_atom_Å": 1.49, "the_cell's_moment_μB": 0, "highest_filled_orbital": {"eV": 0.41, "percent_on_the_guest": 25}, "lowest_empty_orbital": {"eV": 1.36, "percent_on_the_guest": 0}}}}, "HSE06": {"moments_and_shares": "Hirshfeld's and Voronoi's, in our DFT code", "by_charge": {"+3": {"nearest_atoms_Å": {"Se": [2.36, 2.39, 2.52, 2.57]}, "largest_move_of_a_host_atom_Å": 0.81, "the_cell's_moment_μB": 0, "highest_filled_orbital": {"eV": -0.11, "percent_on_the_guest": 1}, "lowest_empty_orbital": {"eV": 1.54, "percent_on_the_guest": 3}}, "+1": {"nearest_atoms_Å": {"Se": [2.39, 2.39, 2.4], "Sb": [2.69, 2.93]}, "largest_move_of_a_host_atom_Å": 0.26, "the_cell's_moment_μB": 0, "highest_filled_orbital": {"eV": -0.09, "percent_on_the_guest": 2}, "lowest_empty_orbital": {"eV": 1.67, "percent_on_the_guest": 2}}, "-1": {"nearest_atoms_Å": {"Se": [2.33, 2.35, 2.75], "Sb": [2.52]}, "largest_move_of_a_host_atom_Å": 1.56, "the_cell's_moment_μB": 0, "highest_filled_orbital": {"eV": 0.42, "percent_on_the_guest": 14}, "lowest_empty_orbital": {"eV": 1.76, "percent_on_the_guest": 0}}}}, "DD-RSH-CAM": {"moments_and_shares": "Hirshfeld's and Voronoi's, in our DFT code", "by_charge": {"+3": {"is_settled": false, "nearest_atoms_Å": {"Se": [2.4, 2.42, 2.54, 2.57]}, "largest_move_of_a_host_atom_Å": 0.81, "the_cell's_moment_μB": 0, "highest_filled_orbital": {"eV": -0.12, "percent_on_the_guest": 1}, "lowest_empty_orbital": {"eV": 1.44, "percent_on_the_guest": 2}}, "+1": {"is_settled": false, "nearest_atoms_Å": {"Se": [2.41, 2.43, 2.44], "Sb": [2.74, 2.97]}, "largest_move_of_a_host_atom_Å": 0.28, "the_cell's_moment_μB": 0, "highest_filled_orbital": {"eV": -0.1, "percent_on_the_guest": 1}, "lowest_empty_orbital": {"eV": 1.62, "percent_on_the_guest": 2}}, "-1": {"is_settled": false, "nearest_atoms_Å": {"Se": [2.36, 2.37, 2.77], "Sb": [2.57]}, "largest_move_of_a_host_atom_Å": 1.57, "the_cell's_moment_μB": 0, "highest_filled_orbital": {"eV": 0.37, "percent_on_the_guest": 10}, "lowest_empty_orbital": {"eV": 1.69, "percent_on_the_guest": 0}}}}}, "structure": {"host": {"relaxed_in": "r²SCAN+rVV10", "relaxed_by": "our DFT code", "cell": {"a": 12.011, "b": 3.989, "c": 11.609}, "sites": [["Sb", "4c", 0.0304, 0.25, 0.171], ["Sb", "4c", 0.3552, 0.25, 0.9615], ["Se", "4c", 0.0531, 0.25, 0.6286], ["Se", "4c", 0.2104, 0.25, 0.3061], ["Se", "4c", 0.3721, 0.25, 0.5542]], "starting_structure": "a measured one from the Crystallography Open Database"}, "defect_in_r²SCAN+rVV10": {"supercell_vectors_Å": [[0.0, 0.0, -11.609], [0.0, -11.966, 0.0], [-12.011, 0.0, 0.0]], "the_16_nearest_atoms_from_the_guest_by_charge_Å": {"+3": [["Se", -0.05, -1.8, 1.47], ["Se", -1.53, 0.1, -1.78], ["Se", -0.57, 2.19, 0.99], ["Se", 2.25, 0.33, -1.12], ["Sb", -1.41, 0.31, 3.0], ["Sb", -2.82, 2.26, -0.49], ["Sb", 1.18, -1.75, -3.02], ["Sb", -3.16, -1.84, -1.02], ["Sb", 3.38, -1.7, 1.23], ["Sb", 1.12, 2.3, -3.12], ["Se", -3.71, 0.22, 1.8], ["Se", 1.39, -1.74, 3.52], ["Sb", 3.31, 2.3, 1.27], ["Se", -1.53, -3.72, -1.86], ["Se", 2.29, -3.73, -1.13], ["Se", 1.39, 2.26, 3.8]], "+1": [["Se", -1.99, 0.0, 1.26], ["Se", 0.85, -2.1, -0.69], ["Se", 0.85, 2.12, -0.68], ["Sb", 1.96, 0.04, 1.81], ["Sb", -0.34, -0.01, -2.9], ["Se", -2.95, 1.98, -1.65], ["Se", -2.95, -2.02, -1.65], ["Se", 4.07, 0.02, 0.06], ["Sb", 3.26, -1.94, -1.73], ["Se", 0.08, -0.03, 4.18], ["Sb", -4.17, -0.01, -0.35], ["Sb", 3.25, 1.99, -1.73], ["Se", 2.12, 0.01, -3.71], ["Sb", -2.69, -2.06, 3.12], ["Se", -1.94, -3.98, 1.28], ["Se", -1.94, 3.99, 1.28]], "-1": [["Se", -1.35, 0.37, -1.83], ["Se", -0.25, -1.81, 1.43], ["Sb", 2.17, 1.21, 0.23], ["Se", -0.15, 2.4, 1.29], ["Se", 1.95, -1.56, -2.53], ["Sb", 1.0, -3.55, -0.02], ["Sb", -2.97, 0.39, 2.19], ["Sb", -0.45, -1.59, -3.55], ["Se", 2.95, 0.36, 2.66], ["Se", 1.97, 2.4, -2.58], ["Se", -1.16, -3.57, -1.71], ["Sb", -0.48, 2.39, -3.43], ["Se", -4.01, -1.64, 0.29], ["Sb", 1.08, 4.36, 0.08], ["Sb", 1.62, -1.72, 3.82], ["Se", -4.02, 2.37, 0.27]]}}}, "notes": {"on all the methods": ["Charges from +3 to −1 were calculated, in a supercell of 60 atoms whose images lie 11.6 Å apart. There, at one mean-value k-point, away from Γ, VASP relaxed 179 defect structures with PBEsol, and then, with r²SCAN+rVV10, the best at each charge that the defect held. A relaxation stops, often at its first step in the second functional, once it is predicted to gain under 4 meV more in the first or 8 meV in the second (16 after its first step), and that gain is counted. One that runs out of steps may have up to 50 meV left. The size correction (after Kumagai and Oba) uses a static permittivity of 13 to 109 by axis. Of the structures in PBEsol, 120 began from random places, at charges of +3, +2, +1, 0 and −1, and 43 of these came to no usable end. An earlier best structure at each such charge was also relaxed further in PBEsol, towards a tolerance of 0.2 meV. Where PBEsol left other forms near the best there, the lowest few were relaxed in r²SCAN+rVV10 too. Last, eight in PBEsol began from the best structure of a nearby charge. That stage, with its finds carried to nearby charges, lowered the first supercell's own state by 0.46 eV at +3, 0.11 eV at 0 and 0.13 eV at −1. Since the first supercell's size can decide between close structures, two more of them, at a charge of −1, were relaxed in r²SCAN+rVV10 in a larger one too. No clearly lower state came of that.", "Only its likeliest places and some random ones were calculated, so a lower one may have been missed.", "A guest that takes a host atom's site, and leaves that atom between the others, can count as this defect too, but the search often misses such forms. The values aren't compared with those of the two as separate defects, which may cost less.", "Only the nearest neighbours are listed, so longer bonds may be left out.", "Every value leaves out spin–orbit coupling, which in r²SCAN+rVV10 narrows the host's gap by 0.09 eV (8%).", "The host was relaxed with its symmetry kept. On a coarser k-mesh that both codes took, VASP's gap with the supercell's PAW files differs from our DFT code's in HSE06 by −0.030 eV (−2.1%), and in DD-RSH-CAM by −0.054 eV (−4.0%). The conduction-band bottom is set by our DFT code's gap, so depths below it from VASP's cells would change by as much against VASP's own.", "DD-RSH-CAM's share of exact exchange comes from the electronic permittivity in r²SCAN, and wasn't made self-consistent. Fitted to the screening in the random-phase approximation on r²SCAN's bands, its inverse range is 1.19 Å⁻¹.", "The search can still miss a lower structure. In 91 settled defects of a random sample, twelve further random starting structures at each charge that they held lowered the least energy at some Fermi level by over 0.1 eV in 11, in r²SCAN's first supercell. The median of those falls was 0.4 eV (17% of the gap), and the largest 1.9 eV. Counting unstable charges too, 27 of 424 states fell by over 0.1 eV. This record's search had one more round than was tested there, and how often that still misses a structure wasn't measured.", "At a charge of +3, 0 and −1, the search's last stage replaced its earlier state, for a gain of under 0.5 eV. That earlier state could still be the lower in a larger supercell or a hybrid.", "To scale any error here, 0.1 eV is 7.1% of this crystal's gap in HSE06. The tests and other runs of ours that the methods' notes cite mostly used earlier builds of the programs."], "on r²SCAN+rVV10": ["Aligned by the mean electrostatic potential, HSE06's valence-band top lies 0.21 eV below r²SCAN+rVV10's, and its conduction-band bottom 0.12 eV above r²SCAN+rVV10's, whose gap is 1.09 eV with the supercell's settings. Unless it is said below, a deep level stays put while those edges move, so its depth changes by that edge's shift.", "With r²SCAN+rVV10, VASP also relaxed the states that are stable or nearly so in a larger supercell, of 120 atoms whose images lie 16.7 Å apart, and corrected them likewise. That changed their energies by +0.22 eV at +3, +0.06 eV at +2, −0.01 eV at +1, +0.04 eV at 0 and +0.08 eV at −1. In that cell they and the perfect crystal were last relaxed with four k-points in place of one, which by itself changed their energies by up to 0.02 eV, except that a state with a trapped or a widely spread carrier kept one, and takes that change from a state without it. The results include those changes, while the structures and the relaxation that follows a capture are the first cell's. Any other charge takes the change of the nearest one that was repeated. Counting from the valence-band top, the first cell alone gave (+3/+1) at 0.19 eV; (+1/−1) at 1.10 eV. A still larger cell might move (+3/+1) by up to as much again, either way.", "The level (+3/+1) takes more than one electron at once (negative U), and there the charge +2 lies 0.28 eV higher. The level (+1/−1) takes more than one electron at once (negative U), and there the charge 0 lies 0.27 eV higher by a hydrogen-like estimate.", "At a charge of +1, it has 3 Se at 2.36 to 2.39 Å and 1 Sb at 2.67 Å. At a charge of +3, it has 4 Se at 2.32 to 2.53 Å, and one Se atom has moved 0.7 Å off its site, and two Se have formed a bond of 2.51 Å. At a charge of −1, it has 3 Se at 2.30 to 2.73 Å and 1 Sb at 2.49 Å, and one Sb atom has moved 1.5 Å away from it.", "From its element at 0 K, whatever else that would form, it costs 0.02 eV less.", "The following capture's numbers are only for information, and aren't settled, since a carrier has a wide orbital, which so small a cell confines. At a charge of +3 the defect can capture an electron from the conduction-band bottom, which frees 1.05 eV. The atoms then move, by 12.9 amu^½ Å in mass-weighted distance. Any error in HSE06's gap passes into these energies. This capture is at the level (+3/+2), 0.36 eV above the valence-band top and 1.05 eV below the conduction-band bottom. That isn't among the levels above, since the state at a charge of +2 misses being stable by 0.28 eV where it comes nearest. In that state, with one unpaired electron and 30% of the atoms' spin on one Cu and two Se, it has 4 Se at 2.38 to 2.41 Å.", "At a charge of +3 at least one starting structure didn't settle, or moved atoms too far out for this cell, and is left out. Where Cu has a partly filled d or f shell, its levels are less sure, since r²SCAN misplaces such a shell. That near the valence-band top, and at so high a charge, (+3/+1) may not lie in the gap at all, given the error of the correction for the cell's size. No sure result came of the search for a distortion that traps an electron at a charge of +3, so a lower state at a charge of +2 may have been missed.", "With the Fermi level less than 0.50 eV above the valence-band top its energy is below zero, so it would form until it had pushed the Fermi level back.", "The level (+3/+1) lies inside r²SCAN's own valence band, and would leave the gap if it moved with that edge to HSE06's.", "The chemical potentials rest on energies at 0 K in r²SCAN+rVV10, by our DFT code, of the elements, the host and any competing phases, each relaxed within its symmetry and searched for lower magnetic states in small cells. Those phases were picked from lists of known and predicted crystals by earlier calculations and learned potentials' estimates, so one may have been missed. Unmeasured cells that seem to be only the host with a little of the guest weren't counted."], "on HSE06": ["Our DFT code then relaxed the perfect cell and five of the defect's structures in HSE06, on the same lattice but without dispersion forces. The perfect cell's atoms moved by up to 0.03 Å, which gained 0.14 eV, and the defect's structures were given the same moves beforehand. The valence-band top and the gap of 1.44 eV are HSE06's by our DFT code for the crystal's own cell, whose atoms were relaxed likewise, but on a k-mesh and with its symmetry kept. That widened the gap by 0.03 eV.", "At each structure's end our DFT code searched for a lower electronic state, with the net spin free. The atoms were held in that search, so it can miss a state that is lower only once they have moved. For the states that count it found none more than 0.03 eV lower.", "With r²SCAN+rVV10, VASP also relaxed the states that are stable or nearly so in a larger supercell, of 120 atoms whose images lie 16.7 Å apart, and corrected them likewise. That changed their energies by +0.22 eV at +3, +0.06 eV at +2, −0.01 eV at +1, +0.04 eV at 0 and +0.08 eV at −1. In that cell they and the perfect crystal were last relaxed with four k-points in place of one, which by itself changed their energies by up to 0.02 eV, except that a state with a trapped or a widely spread carrier kept one, and takes that change from a state without it. HSE06 wasn't run in that cell, and its energies at those charges are given the same changes. A still larger cell might move a level by up to as much again, either way. Any other charge takes the change of the nearest one that was repeated.", "As the Fermi level rises through the gap, the defect's charge goes from +3 to +1, then −1. (+3/+1) lies 0.13 eV above the valence-band top and 1.31 eV below the conduction-band bottom. It takes more than one electron at once (negative U), and there the charge +2 lies 0.28 eV higher. (+1/−1) lies 1.20 eV above the valence-band top and 0.24 eV below the conduction-band bottom. It takes more than one electron at once (negative U), and there the charge 0 lies 0.24 eV higher by a hydrogen-like estimate.", "Counting from the valence-band top, the study from r²SCAN+rVV10's energies, in HSE06's gap of 1.41 eV on r²SCAN's structure, has (+3/+1) at 0.08 eV; (+1/−1) at 1.14 eV.", "At a charge of +1, it has 3 Se at 2.39 Å and 1 Sb at 2.69 Å. At a charge of +3, it has 4 Se at 2.36 to 2.57 Å, and one Se atom has moved 0.8 Å off its site, and two Se have formed a bond of 2.40 Å. At a charge of −1, it has 3 Se at 2.33 to 2.75 Å and 1 Sb at 2.52 Å, and one Sb atom has moved 1.6 Å away from it.", "The defect's own relaxation in HSE06 gained 0.10 eV at +3, 0.01 eV at +2, 0.02 eV at +1, 0.04 eV at 0 and 0.05 eV at −1.", "The following capture's numbers are only for information, and aren't settled, since one of its two states isn't counted as stable. At a charge of +3 the defect can capture an electron from the conduction-band bottom, which frees 1.03 eV. Its luminescence isn't settled, since with the atoms held the charge of +2 didn't stay on the defect, so these numbers are only for information. The atoms then move, by 14.5 amu^½ Å in mass-weighted distance, and give 0.94 eV to phonons, so the emission peaks at 0.09 eV. Of that relaxation, 0.04 eV is the correction for the cell's size, mostly for the ions' polarisation beyond it. The motion and its forces are only those within the cell. By the forces that set off that motion, the phonons' mean energy is 13 meV, and so the Huang–Rhys factor is 75. That makes the band 0.26 eV wide at half its height in the cold, and 0.53 eV at 300 K. The two states' parabolas cross 0.00 eV up, which is the classical barrier to capture without light. Any error in HSE06's gap passes into these energies. This capture is at the level (+3/+2), 0.41 eV above the valence-band top and 1.03 eV below the conduction-band bottom. That isn't among the levels above, since the state at a charge of +2 misses being stable by 0.28 eV where it comes nearest. In that state, with one unpaired electron, it has 4 Se at 2.38 to 2.43 Å.", "At a charge of +3 at least one starting structure didn't settle, or moved atoms too far out for this cell, and is left out. Where Cu has a partly filled d or f shell, its levels are less sure, since its starting structures and spins come from semilocal functionals, and a hybrid too can misplace such a shell. That near the valence-band top, and at so high a charge, (+3/+1) may not lie in the gap at all, given the error of the correction for the cell's size. No sure result came of the search for a distortion that traps an electron at a charge of +3, so a lower state at a charge of +2 may have been missed."], "on DD-RSH-CAM": ["Our DFT code then relaxed the perfect cell and five of the defect's structures in DD-RSH-CAM, on the same lattice but without dispersion forces. The perfect cell's atoms moved by up to 0.03 Å, which gained 0.07 eV, and the defect's structures were given the same moves beforehand. The valence-band top and the gap of 1.37 eV are DD-RSH-CAM's by our DFT code for the crystal's own cell, whose atoms were relaxed likewise, but on a k-mesh and with its symmetry kept. That widened the gap by 0.02 eV. DD-RSH-CAM's share of exact exchange falls from 100% at short range to 7% at long range, which is the inverse of the crystal's electronic permittivity, and is half way between at 0.4 Å.", "At each structure's end our DFT code searched for a lower electronic state, with the net spin free. The atoms were held in that search, so it can miss a state that is lower only once they have moved. For the states that count it found none more than 0.03 eV lower.", "With r²SCAN+rVV10, VASP also relaxed the states that are stable or nearly so in a larger supercell, of 120 atoms whose images lie 16.7 Å apart, and corrected them likewise. That changed their energies by +0.22 eV at +3, +0.06 eV at +2, −0.01 eV at +1, +0.04 eV at 0 and +0.08 eV at −1. In that cell they and the perfect crystal were last relaxed with four k-points in place of one, which by itself changed their energies by up to 0.02 eV, except that a state with a trapped or a widely spread carrier kept one, and takes that change from a state without it. DD-RSH-CAM wasn't run in that cell, and its energies at those charges are given the same changes. A still larger cell might move a level by up to as much again, either way. Any other charge takes the change of the nearest one that was repeated.", "As the Fermi level rises through the gap, the defect's charge seems to go from +3 to +1, then −1. (+3/+1) isn't settled: at a charge of +2, no sure result came of the search for a distortion that traps its electron. Whatever that state's energy, the charges +3 and +1 cross 0.11 eV above the valence-band top and 1.26 eV below the conduction-band bottom. The charge of +1 may not be stable at all, since the state at a charge of +2 may lie lower. (+1/−1) isn't settled, and came out 1.17 eV above the valence-band top and 0.20 eV below the conduction-band bottom. It takes more than one electron at once (negative U), and there the charge 0 lies 0.20 eV higher by a hydrogen-like estimate.", "Counting from the valence-band top, the study from r²SCAN+rVV10's energies, in HSE06's gap of 1.4 eV, has (+3/+1) at 0.08 eV; (+1/−1) at 1.14 eV. That puts (+3/+1) 1.33 eV and (+1/−1) 0.27 eV below HSE06's conduction-band bottom.", "At a charge of +1, it has 3 Se at 2.41 to 2.44 Å and 1 Sb at 2.74 Å. At a charge of +3, it has 4 Se at 2.40 to 2.57 Å, and one Se atom has moved 0.8 Å off its site, and two Se have formed a bond of 2.40 Å. At a charge of −1, it has 3 Se at 2.36 to 2.77 Å and 1 Sb at 2.57 Å, and one Sb atom has moved 1.6 Å away from it.", "In DD-RSH-CAM some of the charge is in a band at a charge of +2, so that state is left out.", "The defect's own relaxation in DD-RSH-CAM gained 0.12 eV at +3, 0.05 eV at +1, 0.06 eV at 0 and 0.07 eV at −1.", "At a charge of +3 at least one starting structure didn't settle, or moved atoms too far out for this cell, and is left out. Where Cu has a partly filled d or f shell, its levels are less sure, since its starting structures and spins come from semilocal functionals, and a hybrid too can misplace such a shell. No sure result came of the search for a distortion that traps an electron at a charge of +3, so a lower state at a charge of +2 may have been missed.", "These further numbers aren't settled. A state at a charge of +2 isn't counted, since some of the charge is in a band. If it is counted, then by DD-RSH-CAM's own states, at +3, +2, +1, 0 and −1, the metastable (+3/+2) lies 0.29 eV above the valence-band top. The energy of so spread a hole depends on the cell. At its one k-point, the perfect crystal's highest filled level lies 0.12 eV below the valence-band top, and the hole gains up to 0.11 eV by exchange with itself.", "No charge more positive than +3 was calculated, though it may reach one, so a level may be missing, and the formation energy too high."]}, "run_times": ["HSE06 single point, with a search for lower states, in our DFT code, 2 runs (60 to 61 atoms): 369 to 436 s each on 8 vCPUs (AMD EPYC, Intel Xeon).", "HSE06 relaxation, with a search for lower states, in our DFT code, 6 runs (60 to 61 atoms): 395 to 2,160 s each on 8 vCPUs (AMD EPYC, Intel Xeon).", "HSE06 band edges of the host in our DFT code, 2 runs (20 atoms): 41 to 64 s each on 16 vCPUs (AMD EPYC, Intel Xeon).", "HSE06 relaxation of the host's own cell in our DFT code (20 atoms): 90 s on 8 vCPUs (AMD EPYC).", "DD-RSH-CAM single point, with a search for lower states, in our DFT code (60 atoms): 1,598 s on 8 vCPUs (Intel Xeon).", "DD-RSH-CAM relaxation, with a search for lower states, in our DFT code, 6 runs (60 to 61 atoms): 618 to 1,393 s each on 8 vCPUs (AMD EPYC, Intel Xeon).", "DD-RSH-CAM band edges of the host in our DFT code, 2 runs (20 atoms): 62 to 90 s each on 16 vCPUs (AMD EPYC, Intel Xeon).", "DD-RSH-CAM relaxation of the host's own cell in our DFT code (20 atoms): 147 s on 8 vCPUs (AMD EPYC).", "HSE06 single point of a reference in our DFT code (1 atoms): 14 s on 8 vCPUs (AMD EPYC).", "r²SCAN+rVV10 single point, with a search for lower states, in our DFT code, 4 runs (60 to 61 atoms): 60 to 229 s each on 8 vCPUs (AMD EPYC, Intel Xeon).", "r²SCAN+rVV10 single point of a reference in our DFT code (1 atoms): 3 s on 8 vCPUs (AMD EPYC)."]}